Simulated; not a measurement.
{"step": "Ir(CH2CHCHCH2)(Cp)* → Ir(CH2CHCHCH2)* + (Cp)*", "abbreviations": {"Cp": "cyclopentadienyl, C5H5"}, "face": "Ir(111)", "about": "Part of a network of reactions for the thermal atomic layer deposition of Ir on itself. The slab was cut from the crystal at rev-vdW-DF2's lattice (a = 3.859 Å), and is 11.1 Å thick, with its lowest 67% of atoms held. In rev-vdW-DF2's tests of this slab with Cl, CO and an adatom, a finer k-mesh than the energies' moved an energy of adsorption by up to 0.02 eV (1.0%), a wider cell (where the site was the same) by 0.05 eV (2.3%), and more held layers by 0.06 eV (2.9%), where the percentages are of those energies' mean size.", "method": "Plane-wave PAW DFT in our DFT code. rev-vdW-DF2 made the structures and vibrations, from starts that learned potentials proposed, and r²SCAN+rVV10, optB88-vdW and RPBE are single points on those structures. optB88-vdW is close kin to rev-vdW-DF2, so their agreement shows little, and RPBE has no dispersion, so it binds large fragments too weakly. A star marks what is adsorbed. Each fragment is alone in its cell on a clean face, where a film that grows is crowded and rough. Energies are electronic, with no zero-point energy unless they say so. The slab is Ir150, with its lowest 100 atoms held, in a cell of 1.61 nm² by 32.5 Å, with a dipole correction. Its k-mesh is 2×2 shifted for structures and 3×3 shifted for energies, which are extrapolated from a Gaussian smearing of 0.2 eV. Each energy had a search for lower electronic states. rev-vdW-DF2's also tested for a magnet, and the other methods have spin only where it found one. Wavenumbers are with the slab held still, so by the reduced mass the stretch of a bond to one of its atoms is too low, by up to about half where that atom is much the lighter. Reactants and products are each at their lowest found, and apart, from runs that aren't among those timed here. For a metal complex that any cycle doses, a whole silane, H2, O2, O3 and N2O, that is only among the forms in which it lands from the gas. Free molecules and solids were relaxed in rev-vdW-DF2 too, in cells and meshes of their own, and each method has one cutoff for them and the slab. Atoms count as bonded within 1.22 times the sum of their covalent radii plus 0.1 Å, and hollows of different stacking aren't told apart.", "search": "The learned potential PET-MAD began 32 scans, and refined the lowest, which it also tried at 24 other places. Another learned potential climbed from 32 copies of the lowest tops. DFT tried 3 of the lowest paths, and a lower one may exist. Moves between sites and conformers are taken to be faster than the step. One calculator jumped between all these structures, which is the likely cause of any warning on its trajectory's energy.", "known_errors": ["Against 15 barriers of small molecules on Ru, Rh, Ir and NiAl, derived from measurements (three are those of functionals that match molecular beams, one of them RPBE), the mean absolute error was 0.41 eV (46% of the mean size) in rev-vdW-DF2, 0.50 (55%) in r²SCAN+rVV10, 0.35 (39%) in optB88-vdW and 0.16 (18%) in RPBE. On average rev-vdW-DF2 put the 7 from the gas 0.56 eV (77%) too low, the 5 splittings on the surface 0.29 eV (31%) too low and the 3 recombinations 0.28 eV (22%) too high. In rev-vdW-DF2, 29 differences between them of over 0.2 eV (0.87 on average) were 58% off, and 86% had the right sign. So rev-vdW-DF2 missed our pass mark (0.2 eV and 25%, with differences under 50% off and 85% right in sign). RPBE met it. Trends between faces are barely tested. No measured case had a halogen, a precursor or a large ligand, or was on Mo or a silicide.", "In all 26 whole reactions that were checked against tabulated enthalpies (of metal halides, carbonyls and RuO₄), all four methods put the way from the gaseous precursor to the film too far uphill, by a mean 1.6 to 1.9 eV a molecule (47% to 57% of the mean size). Their spread doesn't show this error, and how it's shared among the steps is unknown.", "A random 162 steps were searched again on PET-MAD alone, about three times as hard and from another seed. In rev-vdW-DF2 its top was over 0.1 eV lower (about 14% of a typical barrier) in 24, and that much higher in 11. Only 10 of the lower ones were converged saddles that lead to the products, and those were at most 0.5 eV lower.", "As a test of the program alone, VASP made r²SCAN+rVV10 single points on the same structures for 1099 steps of smaller fragments without spin. Its barriers differed from our DFT code's by a mean 0.004 eV (0.6% of their mean size), and by at most 0.03."], "outcome": "The top is a saddle that was converged on DFT's forces, with a negative curvature along its mode. DFT relaxations from its two sides gave the structures before and after it. Those could stop at 0.05 eV/Å, so either may be a shelf and no true minimum. The saddle's mode hardly changes the reacting Ir–C distance, so it's mainly another motion, such as a turn, a slide or an approach to the slab.", "top_above_the_reactants_eV": {"rev-vdW-DF2": 0.68, "r²SCAN+rVV10": 0.62, "optB88-vdW": 0.8, "RPBE": 1.21, "range": "0.59 eV, 71% of their mean size (0.18 eV without RPBE)"}, "top_above_the_free_molecule_eV": {"rev-vdW-DF2": -0.33, "r²SCAN+rVV10": -0.71, "optB88-vdW": -0.26, "RPBE": 1.54, "range": "2.25 eV, 317% of their mean size (0.45 eV without RPBE)", "signs": "differ, but only by RPBE's"}, "reaction_energy_eV": {"rev-vdW-DF2": -2.98, "r²SCAN+rVV10": -3.22, "optB88-vdW": -2.86, "RPBE": -2.2, "range": "1.02 eV, 36% of their mean size (0.36 eV without RPBE)", "signs": "agree"}, "rates": {"about": "By transition-state theory, at kT/h over the highest in free energy of the top and the two sides, with no tunnelling, diffusion or count of equivalent paths. Where two fragments meet, a constant is per site, and is to be multiplied by both coverages. The adsorbate's atoms vibrate harmonically on a rigid slab, with imaginary modes and those under 50 cm⁻¹ raised to that, which understates the entropy of what is loosely bound.", "°C": [200, 300, 400], "forward": {"rev-vdW-DF2_zero_point_change_to_the_top_eV": -0.07, "rev-vdW-DF2_prefactor_over_the_top_at_300_°C_per_s": "3.6e+12", "log10_rate_constant_per_s": {"rev-vdW-DF2": [6.1, 7.3, 8.1], "r²SCAN+rVV10": [6.7, 7.7, 8.5], "optB88-vdW": [4.8, 6.2, 7.2], "RPBE": [0.4, 2.6, 4.1], "range": [6.3, 5.1, 4.4], "range_without_RPBE": [1.9, 1.5, 1.3]}}, "backward": {"rev-vdW-DF2_zero_point_change_to_the_top_eV": -0.09, "rev-vdW-DF2_prefactor_over_the_top_at_300_°C_per_s": "3.8e+12", "log10_rate_constant_per_s": {"rev-vdW-DF2": [-25.4, -18.7, -14.1], "r²SCAN+rVV10": [-27.4, -20.4, -15.5], "optB88-vdW": [-25.4, -18.8, -14.1], "RPBE": [-22.7, -16.5, -12.2], "range": [4.7, 3.9, 3.3], "range_without_RPBE": [2.0, 1.7, 1.4]}}, "from_the_gas": {"about": "Of an ideal gas that is trapped at every collision, and then either leaves or takes this step, on 15 sites a nm².", "collisions_per_site_and_s_at_10_Pa": [4600.0, 4200.0, 3800.0], "log10_chance_per_collision": {"rev-vdW-DF2": [-1.3, -2.0, -2.4], "r²SCAN+rVV10": [0.0, 0.0, -0.1], "optB88-vdW": [-2.1, -2.6, -2.9], "RPBE": [-21.3, -18.4, -16.4], "range": [21.3, 18.4, 16.3], "range_without_RPBE": [2.1, 2.6, 2.8]}}}, "in_rev-vdW-DF2": {"apart": {"Ir(CH2CHCHCH2)(Cp)*": "C to 1 Ir", "Ir(CH2CHCHCH2)*": "Ir to 3 Ir", "(Cp)*": "C to 1 Ir (×5)"}, "along_the_path": {"before": {"eV_against_the_top_on_the_structures_mesh": -0.17, "parting_Ir1–C18_Å": 2.11, "bonded": "C to 1 Ir (×4)"}, "top": {"eV_against_the_top_on_the_structures_mesh": 0.0, "parting_Ir1–C18_Å": 2.28, "bonded": "C to 1 Ir (×5)"}, "after": {"eV_against_the_top_on_the_structures_mesh": -3.43, "parting_Ir1–C18_Å": 4.01, "bonded": "Ir to 3 Ir; C to 1 Ir (×5)"}}, "at_the_top": {"bonds_to_the_slab_Å": {"C12–Ir(s)": [2.18], "C14–Ir(s)": [2.22], "C16–Ir(s)": [2.13], "C18–Ir(s)": [2.21], "C20–Ir(s)": [2.13]}, "own_bonds_Å": {"Ir1–C2": 2.1, "Ir1–C5": 2.12, "C2–C5": 1.44, "Ir1–C7": 2.11, "C5–C7": 1.44, "Ir1–C9": 2.11, "C7–C9": 1.43, "C12–C14": 1.44, "C14–C16": 1.49, "Ir1–C18": 2.28, "C16–C18": 1.5, "Ir1–C20": 2.28, "C12–C20": 1.5, "C18–C20": 1.48, "C20–H21": 1.14}, "bader_charge_e": 0.2, "bader_charges_e": {"Ir1": 0.42, "C2": -0.06, "C5": -0.07, "C7": -0.07, "C9": -0.08, "C12": -0.07, "C14": -0.07, "C16": -0.07, "C18": -0.27, "C20": -0.21}, "work_function_eV": {"clean": 5.75, "with_it": 4.09}, "d_band_centre_of_the_bonded_atoms_when_clean_eV": -2.13, "largest_move_of_a_slab_atom_Å": 0.21, "wavenumbers_cm-1": "31i 2i 38 55 75 78 128 172 197 286 350 368 400 423 451 467 486 559 610 630 653 695 734 750 793 802 813 831 872 887 902 915 916 929 942 968 987 996 1023 1038 1044 1149 1169 1186 1207 1230 1279 1326 1360 1406 1449 1460 2552 2698 2996 3016 3023 3066 3074 3085 3092 3096 3097", "structure_Å": "Ir1 0.00 0.00 3.75; C2 -0.48 2.04 3.67; H3 0.39 2.60 3.30; H4 -1.41 2.30 3.15; C5 -0.57 1.59 5.03; H6 -1.51 1.57 5.58; C7 0.58 0.92 5.56; H8 0.48 0.37 6.50; C9 1.72 0.75 4.72; H10 2.12 1.57 4.11; H11 2.48 0.03 5.04; C12 -1.76 -2.52 2.23; H13 -2.74 -2.58 2.71; C14 -0.79 -3.58 2.21; H15 -0.97 -4.57 2.64; C16 0.60 -3.02 2.11; H17 1.37 -3.45 2.76; C18 0.42 -1.53 2.11; H19 1.29 -0.83 2.25; C20 -1.03 -1.22 2.12; H21 -1.53 -0.26 2.49; Ir(s) -1.71 -3.34 0.21; Ir(s) 1.08 -3.34 0.06; Ir(s) -0.33 -0.90 0.14"}}, "notes": ["Ir(CH2CHCHCH2)(Cp)* is taken as it lands from the gas, with no full bond from its Ir to the slab. A form with one may be much lower, and may be the one in which it lands on another face.", "Whatever has over nine atoms other than H is in a wider cell than the rest. Each energy is taken against its own cell's clean slab.", "In RPBE the reactant lies above the free molecule at this structure, so that method's rates here mean little."], "run_times": ["a search for a fragment's poses with the learned potential PET-MAD (171 atoms): 1,483 s on 16 vCPUs (Intel Xeon).", "a search for a step's saddles with the learned potential PET-MAD (171 atoms): 4,284 s on 16 vCPUs (AMD EPYC).", "rev-vdW-DF2 search for a saddle and its ends in our DFT code, with the learned potential PET-MAD choosing the steps (171 atoms): 7,231 s on 16 vCPUs (Intel Xeon).", "rev-vdW-DF2 relaxation of a slab in our DFT code (150 atoms): 177 s on 16 vCPUs (AMD EPYC).", "a run of our DFT code that needed more memory, 2 runs (150 to 171 atoms): 257 to 368 s each on 16 vCPUs (AMD EPYC).", "rev-vdW-DF2 single point on a slab in our DFT code, with a search for lower electronic states, 2 runs (150 to 171 atoms): 967 to 979 s each on 32 vCPUs (AMD EPYC).", "r²SCAN+rVV10 single point on a slab in our DFT code, with a search for lower electronic states, 2 runs (150 to 171 atoms): 796 to 824 s each on 16 vCPUs (AMD EPYC).", "optB88-vdW single point on a slab in our DFT code, with a search for lower electronic states, 2 runs (150 to 171 atoms): 234 to 970 s each on 16 vCPUs (AMD EPYC, Intel Xeon).", "RPBE single point on a slab in our DFT code, with a search for lower electronic states, 2 runs (150 to 171 atoms): 158 to 717 s each on 16 vCPUs (AMD EPYC, Intel Xeon).", "rev-vdW-DF2 single point on a slab in our DFT code, with a search for lower electronic states (150 atoms): 92 s on 16 vCPUs (AMD EPYC).", "searches for saddles and their ends with a learned potential, and not DFT (171 atoms): 60 s on one shared H100.", "rev-vdW-DF2 force constants of an adsorbate by finite differences in our DFT code, 4 runs (171 atoms): 1,884 to 3,500 s each on 16 vCPUs (AMD EPYC, Intel Xeon)."]}